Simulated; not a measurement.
{"formula": "Na2MgHfSe4", "space_group": "P2/m", "property": "effective masses", "method": {"name": "r²SCAN without spin–orbit coupling or phonons, as the bare bands' conductivity masses, averaged over each edge's carriers at 300 K", "program": "The DFT code and BoltzTraP2 26.3.1", "known_error": "In our tests against HSE06 with spin–orbit coupling, r²SCAN's mean masses were 8% off for the electrons of 12 semiconductors and 13% off for the holes of nine, which were mostly too light."}, "notes": ["A carrier's mass is the harmonic mean over directions.", "The distance to the next band is the least at one k-point, among the states within 0.1 eV of the edge.", "The remaining notes are on the crystal's structure and ground state.", "The gap in r²SCAN is typically 20 to 30% too narrow, by our tests.", "With spin–orbit coupling a gap in r²SCAN is usually too narrow, so it needn't be nearer the real one than the gap without."], "structure": {"cell": {"a": 6.803, "b": 3.915, "c": 7.227, "beta": 108.13}, "sites": [["Na", "1a", 0, 0, 0], ["Na", "1e", 0.5, 0.5, 0], ["Mg", "1f", 0, 0.5, 0.5], ["Hf", "1g", 0.5, 0, 0.5], ["Se", "2m", 0.2457, 0, 0.7159], ["Se", "2n", 0.2671, 0.5, 0.279]], "relaxed_in": "r²SCAN", "starting_structure": "a calculated one from the Alexandria database"}, "values": {"electron_mass_mₑ": 0.55, "electron_masses_by_direction_mₑ": {"along b": 0.22, "along [101]": 1.0, "at 4° from [10−1]": 48}, "electron_density_of_states_mass_mₑ": 1.5, "effective_density_of_conduction_states_at_300_K_per_cm3": 4.7e+19, "conduction_bottom_at": "Γ", "distance_to_the_next_conduction_band_eV": 1.35, "hole_mass_mₑ": 0.87, "hole_masses_by_direction_mₑ": {"along b": 0.44, "at 2° from a": 1.0, "at 2° from the normal to the ab plane": 5.5}, "hole_density_of_states_mass_mₑ": 1.9, "effective_density_of_valence_states_at_300_K_per_cm3": 6.4e+19, "valence_top_at": "Γ", "distance_to_the_next_valence_band_eV": 0.02}, "ground_state": {"method": "r²SCAN", "program": "dft", "energy_above_hull_meV_per_atom": 10, "magnetic_order": "none"}, "run_times": {"this_property": ["r²SCAN single point with band energies (8 atoms, 54 k-points, bands at 91 k-points): 25 s on 4 vCPUs (Intel Xeon).", "r²SCAN single point with band energies, 4 runs (8 atoms, 54 k-points): from 6 s (bands at 279 k-points) to 15 s (bands at 254 k-points) on 16 vCPUs, summing to 35 s.", "BoltzTraP2, band interpolation and Boltzmann transport (8 atoms, 4 bands, 596 irreducible k-points): 7 s on 4 vCPUs (Intel Xeon).", "Together these used 11 vCPU-minutes."]}}